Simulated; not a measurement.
{"formula": "ZrO", "space_group": "P-62m", "property": "surface energy and work function", "of": {"face": "(1 0 -1 1)", "termination": "O, with Zr at 0.63 Å beneath it as cut"}, "method": {"name": "r²SCAN on a slab", "program": "dft", "known_error": "In our r²SCAN tests, work functions were 0.2 eV too low on average and up to 0.7 (37 faces of 16 crystals), and five elements' mean surface energies within 21% of measurement; compounds' are untested."}, "notes": ["The surface stress is rough: in our test on one face of a metal, it went from 0.8 to 1.9 N/m with the mesh and the thickness.", "The slab is bare and stoichiometric. A learned potential (PET-OMat) chose its cut and starting positions, from which r²SCAN relaxed it. A reconstruction may have been missed, and no other thickness was tried."], "caution": "The crystal's structure or ground state is in some doubt; see the notes after the results.", "structure": {"cell": {"a": 5.285, "c": 3.192}, "sites": [["Zr", "1a", 0, 0, 0], ["Zr", "2d", "1/3", "2/3", 0.5], ["O", "3f", 0.4057, 0, 0]], "relaxed_in": "r²SCAN", "starting_structure": "a calculated one from the Materials Cloud three-dimensional crystals database, as copied in the data set Massive Atomic Diversity", "slab": {"atoms": 30, "thickness_A": 13.1, "surface_cell": {"a": 5.29, "b": 6.17, "gamma": 64.7}}}, "values": {"surface_energy_J_per_m2": 1.68, "work_function_eV": 3.14, "tensile_surface_stress_averaged_over_directions_N_per_m": 1.8, "outer_atoms_move_out_from_slab_middle_A": {"O": -0.19}}, "ground_state": {"method": "r²SCAN", "program": "dft", "energy_above_hull_meV_per_atom": 0, "magnetic_order": "none"}, "notes_on_the_results": {"notes": ["The cut breaks 20.3 Zr–O (2.26 Å) and 6.8 Zr–Zr (3.05 to 3.19 Å) bonds per nm², for the two new faces together.", "The remaining notes are on the crystal's structure and ground state.", "The ground state's bands, in r²SCAN, touch or overlap only slightly, and that functional can close a real gap."]}, "run_times": {"this_property": ["The learned potential PET-OMat, screening and relaxations of candidate slabs, 3 runs (at most 112 atoms): from 37 s (1 face) to 3.2 min (11 faces) on 16 vCPUs (AMD EPYC), summing to 4.7 min.", "r²SCAN relaxation in a fixed cell, 3 runs (cell with vacuum, 6 steps): from 62 s (18 atoms, 84 k-points) to 2.5 min (30 atoms, 49 k-points) on 16 vCPUs (AMD EPYC), summing to 5.8 min.", "r²SCAN single point, 3 runs (cell with vacuum): from 38 s (30 atoms, 121 k-points) to 1.7 min (30 atoms, 102 k-points) on 16 vCPUs, summing to 3.0 min.", "r²SCAN single point, 3 runs (6 atoms): from 33 s (3,025 k-points) to 44 s (2,805 k-points) on 4 vCPUs (AMD EPYC), summing to 1.9 min.", "Together these used 3.7 vCPU-hours.", "These runs were for 3 cuts of its faces together."]}}